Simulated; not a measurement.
{"formula": "PtTe", "space_group": "P4_2/mmc", "property": "relaxed structure and formation energy", "method": {"name": "r²SCAN+rVV10", "program": "our DFT code"}, "notes": ["A learned potential took the relaxation's first steps, and DFT finished it. No distortion of lower symmetry was looked for, except any that an order of spins or orbitals brings, so the crystal may be unstable against one.", "The values with spin–orbit coupling rest on a further run, with no atom moved. All the others leave it out. In our tests on six compounds, our DFT code and VASP differed by 0.01 eV per atom on average in the coupling's effect on the formation energy.", "The hull is built from a list of measured and predicted phases of these elements, in the same method. Most of those were relaxed by a learned potential and then loosely by DFT, which in a few left the potential's cell as it was.", "In our tests the cohesive energies of 22 transition metals missed by 0.4 eV per atom on average, and a compound carries its elements' errors in proportion.", "The states at the Fermi level are averaged over about 0.1 eV.", "The formation energy is relative to fcc Pt and trigonal Te."], "values": {"formation_energy_eV_per_atom": -0.251, "energy_above_hull_meV_per_atom": 116, "cohesive_energy_eV_per_atom": 4.56, "band_gap_eV": 0.0, "states_at_fermi_level_per_eV_per_atom": 0.09, "unenhanced_sommerfeld_coefficient_mJ_per_K2_per_mol_of_atoms": 0.22, "density_g_per_cm3": 10.24, "volume_Å3_per_atom": 26.15, "magnetic_order": "none", "formation_energy_with_spin_orbit_eV_per_atom": -0.2, "band_gap_with_spin_orbit_eV": 0.0, "states_at_fermi_level_with_spin_orbit_per_eV_per_atom": 0.09, "dimensions_of_bonding": 3, "is_polar": false, "nearest_neighbours_Å": {"Pt–Te": 2.6}, "neighbours": {"Pt": "4 Te at 2.60 Å [PtTe₄ square, angles 82 to 98°]", "Te": "4 Pt at 2.60 Å"}, "shortest_distances_of_other_pairs_Å": {"Pt–Pt": 3.91}, "lowest_mixture_of_other_formulas": [{"formula": "Pt5Te4", "space_group": "P2_1/c", "share_of_atoms": 0.562, "formation_energy_eV_per_atom": -0.321, "structure_is_by_analogy": true}, {"formula": "Pt3Te4", "space_group": "R-3m", "share_of_atoms": 0.438, "formation_energy_eV_per_atom": -0.408, "structure_is_from": "the Materials Project"}], "energy_above_that_mixture_meV_per_atom": 107}, "measured": ["Measured on PtTe (R-3m): Sommerfeld coefficient 1.5 mJ/(K² mol of atoms) (from 0.63 to 2.3 K, from the heat capacity, on a single crystal).", "Measured on PtTe (R-3m): band gap 0 eV (a metal, no gap).", "Measured on PtTe (orthorhombic): band gap 0 eV (a metal, no gap).", "Measured on TePt (P63/mmc): volume 19.93 Å³/atom (diffraction)."], "structure": {"cell": {"a": 3.912, "c": 6.837}, "sites": [["Pt", "2c", 0, 0.5, 0], ["Te", "2e", 0, 0, 0.25]], "relaxed_in": "r²SCAN+rVV10", "before_relaxation": {"source": "a guess, made by putting other elements into another crystal's structure, and relaxing or resizing it with learned potentials", "space_group": "P4_2/mmc", "cell": {"a": 3.924, "c": 6.921}, "sites": [["Pt", "2c", 0, 0.5, 0], ["Te", "2e", 0, 0, 0.25]]}}, "notes_on_the_results": {"notes": ["Through its 4 Te, Pt shares edges with 2 Pt, and corners with 8 Pt (Pt–Te–Pt 116°).", "The crystal lies 116 meV per atom above another structure of this formula, a measured one (COD 8104022) in space group R-3m. That structure has a formation energy of −0.367 eV per atom and 22.9 Å³ per atom, and is listed with 4 atoms in its primitive cell. On its own mesh of k-points, that structure's gap is zero in r²SCAN+rVV10.", "The relaxed crystal is itself among the listed phases, one built by analogy with a form of PtS.", "No lower state came from starting with parallel spins.", "It has no gap, as the valence and conduction bands overlap, by at least 0.27 eV.", "With spin–orbit coupling it has no gap, as the valence and conduction bands overlap by at least 0.16 eV. Without it there is none, as they overlap by at least 0.27 eV. The two overlaps come from different k-points, so a change in them needn't all be the coupling's."], "on_the_method": {"known_error": "On compounds with a large volume per atom in our tests, it missed measured formation enthalpies by 0.06 eV per atom and volumes by 1.7% on average. Its competing phases and elements may have used any of our builds. Put on one zero, their energies agreed within 0.13 meV per atom in nine of ten, but about one magnetic run in fifty ended in another state."}}, "run_times": {"relaxation_and_ground_state": ["The learned potential PET-MAD, first guess at the structure, which DFT may not use (4 atoms): 15 s on 4 vCPUs (AMD EPYC).", "Our DFT code, r²SCAN+rVV10 single point, 4 runs (4 atoms): from 5 s (96 k-points, spin-polarised) to 9 s (294 k-points, spin-polarised, light settings) on 4 vCPUs, summing to 29 s.", "Our DFT code, r²SCAN+rVV10 relaxation (4 atoms, 384 k-points, 5 steps): 11 s on 4 vCPUs (Intel Xeon).", "Our DFT code, r²SCAN+rVV10 relaxation (4 atoms, 2,016 k-points, 5 steps): 10 s on 16 vCPUs (AMD EPYC).", "Our DFT code, r²SCAN+rVV10 single point with band energies, 3 runs (4 atoms, 392 k-points): from 6 s (bands at 13 k-points) to 7 s (bands at 20 k-points) on 4 vCPUs, summing to 20 s.", "Our DFT code, r²SCAN+rVV10 single point with band energies (4 atoms, 392 k-points, bands at 623 k-points): 4 s on 16 vCPUs (AMD EPYC).", "Our DFT code, r²SCAN+rVV10 single point with density of states (4 atoms, 2,025 k-points): 6 s on 16 vCPUs (AMD EPYC).", "Our DFT code, r²SCAN+rVV10+SOC single point with density of states (4 atoms, 2,025 k-points): 25 s on 16 vCPUs (Intel Xeon).", "Our DFT code, r²SCAN+rVV10+SOC single point with band energies (4 atoms, 2,025 k-points, bands at 11 k-points): 11 s on 16 vCPUs (AMD EPYC).", "Together these used 20 vCPU-minutes."]}}